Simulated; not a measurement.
{"formula": "RbAu", "space_group": "Pm-3m", "property": "orbital make-up of the electronic states", "method": {"name": "r²SCAN, with Löwdin's projections of the states", "program": "our DFT code", "known_error": "In our tests on 61 crystals, our DFT code and VASP agreed within 0.05 eV on a centre and 1 point on a share nine times in ten, but another choice of orbitals often changes a share by 10 to 60% of itself, and typically moves a centre by 0.1 eV, or by 0.3 for an early metal's d and 0.7 for a metal's p."}, "notes": ["Our DFT code projects the states on free atoms' orbitals, made orthogonal by Löwdin's method, and our own script averages over energy, so counts and shares are approximate.", "A shell's centre is the mean energy of the middle 80% of its filled states, over all its element's atoms, and its marks are the means around their 10% and 90% points. Its count includes its share of the bonds, so a formally empty shell has one too.", "Energies are from the valence-band top, and states are counted down to −12 eV, or −17 for Rb 4p. A shell may have gaps between its marks, so its centre is a mean and needn't be a level. Weight in a distant band can pull a mark far out, and the centre too.", "The shares of the highest filled and the lowest empty state are means over any states that are degenerate with them. Those within 0.3 eV can differ, since a flatter band nearby can outweigh that state.", "These states are calculated without spin–orbit coupling, which would split Au 5d and Rb 4p.", "The remaining notes are on the crystal's structure and ground state.", "A real form can lie above another if it is made at high pressure or temperature. DFT can also misrank two forms, as r²SCAN puts rutile above anatase, and hcp Co above bcc.", "In an intermetallic compound, boride, carbide or silicide of a transition metal, the gap in r²SCAN can be too wide as well as too narrow."], "caution": "Some of these results are doubtful; see the notes after them.", "values": {"filled_shells": {"Rb 4p": {"electrons_per_atom": 6.0, "centre_eV": -11.65, "lower_mark_eV": -11.8, "upper_mark_eV": -11.5}, "Au 5d": {"electrons_per_atom": 9.9, "centre_eV": -2.8, "lower_mark_eV": -3.0, "upper_mark_eV": -2.6}}, "shares_within_0.3_eV_of_the_valence_band_top_percent": {"the rest": 100}, "shares_within_0.3_eV_of_the_conduction_band_bottom_percent": {"Au 5d": 1, "the rest": 99}, "shares_of_the_highest_filled_state_percent": {"the rest": 100}, "shares_of_the_lowest_empty_state_percent": {"the rest": 100}}, "structure": {"cell": {"a": 4.098}, "sites": [["Rb", "1a", 0, 0, 0], ["Au", "1b", 0.5, 0.5, 0.5]], "relaxed_in": "r²SCAN", "starting_structure": "a measured one from the Crystallography Open Database"}, "ground_state": {"method": "r²SCAN", "program": "our DFT code", "energy_above_hull_meV_per_atom": 24, "magnetic_order": "none"}, "notes_on_the_results": {"notes": ["The highest energy at which Rb 4p holds most of the states is −11.41 eV, and the next band begins 7.50 eV above that.", "The rest of the states lies in shells that aren't named, such as most elements' outer s, or in no orbital, as between the atoms. At the valence-band top and conduction-band bottom it is so large that the named shells are a poor description. Most metals' empty p shells aren't projected on, so their neighbours' counts and shares take in part of that weight.", "The remaining notes are on the crystal's structure and ground state.", "The crystal lies 24 meV per atom above another structure of this formula, one from Alexandria in space group Cmcm."]}, "run_times": {"this_property": ["Our DFT code, r²SCAN single point with density of states (2 atoms, 6×6×6 k-mesh, 14×14×14 k-mesh for the density of states): 4 s on 4 vCPUs (AMD EPYC)."]}}